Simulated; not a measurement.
{"formula": "Sr3LaTi4O12", "space_group": "Amm2", "property": "plasma frequency and Fermi velocity", "method": {"name": "r²SCAN+U (U = 1.4 eV on Ti)", "program": "The DFT code and BoltzTraP2 26.3.1", "known_error": "In our tests on 28 metals, its plasma frequencies missed the measured ones by 13% in the median and were mostly too high, most of all in the magnets Fe and FeSn, at 1.7 and 2.6 times the measured."}, "notes": ["BoltzTraP2 interpolated the bands from 256 irreducible k-points. The sums over the Fermi surface are at 300 K, without spin–orbit coupling. The plasma frequency is Drude's, unscreened. All electrons are taken to have one mean free path λ, which isn't calculated. Correlations that make electrons heavier are left out.", "These figures depend on the U, and this method can leave a real Mott insulator metallic.", "These are the figures of the magnetic order that is given, and can change much with that order.", "The remaining notes are on the crystal's structure and ground state.", "r²SCAN+U can choose the wrong magnetic order, or give one to a crystal that really has none."], "caution": "The crystal's structure or ground state is in some doubt; see the notes after the results.", "structure": {"cell": {"a": 7.807, "b": 7.811, "c": 7.887}, "sites": [["Sr", "2a", 0, 0, 0], ["Sr", "2a", 0, 0, 0.4979], ["Sr", "2b", 0.5, 0, 0.5031], ["La", "2b", 0.5, 0, 0.006], ["Ti", "8f", 0.2486, 0.2496, 0.2515], ["O", "4c", 0.2224, 0, 0.2459], ["O", "4c", 0.287, 0, 0.761], ["O", "4d", 0, 0.2195, 0.7506], ["O", "4e", 0.5, 0.2155, 0.2471], ["O", "8f", 0.2548, 0.2482, 0.5012]], "relaxed_in": "r²SCAN+U (U = 1.4 eV on Ti)", "starting_structure": "a guess, made by putting other elements into another crystal's structure, and relaxing or resizing it with learned potentials"}, "values": {"plasma_frequency_eV": 2.15, "rms_fermi_velocity_1e5_m_per_s": 3.82, "resistivity_times_mean_free_path_1e-16_ohm_m2": 41.3, "lowest_plasma_frequency_eV": 2.06, "highest_plasma_frequency_eV": 2.28, "resistivity_times_mean_free_path_along_best_axis_1e-16_ohm_m2": 38.2, "resistivity_times_mean_free_path_along_worst_axis_1e-16_ohm_m2": 43.2, "spin_polarisation_of_current_percent": 100}, "ground_state": {"method": "r²SCAN+U", "program": "dft", "energy_above_hull_meV_per_atom": 0, "magnetic_order": "ferromagnetic"}, "notes_on_the_results": {"notes": ["The plasma frequency is 2.28 eV along c, 2.10 along b and 2.06 along a, with a root mean square of 2.15.", "The resistivity times λ is 38.2 × 10⁻¹⁶ Ω m² along c, 42.7 along b and 43.2 along a, with a harmonic mean of 41.3.", "The mean plasma frequency is 2.14 eV for the majority spin and 0.11 eV for the minority spin, which add in squares. In these sums the two spins have 0.14 and 0.00 states per eV and atom. With one relaxation time, the current's spin polarisation is 100%, in favour of the majority spin.", "The remaining notes are on the crystal's structure and ground state.", "The crystal's relaxation began in space group Pm with 20 atoms in the primitive cell, and ended within 0.03 Å of the higher symmetry of space group Amm2.", "The ground state's Fermi level lies about 0.5 eV above a gap of about 2.6 eV, with 1 electron between them for every 20 atoms.", "The crystal comes out as a metal with its U, which suits insulators: a U favours moments, and an order of charges or orbitals that would open a gap can be missed."]}, "run_times": {"this_property": ["r²SCAN+U single point with band energies, 3 runs (20 atoms, 392 k-points, spin-polarised): from 61 s (bands at 96 k-points) to 2.5 min (bands at 320 k-points) on 16 vCPUs (AMD EPYC), summing to 5.5 min.", "BoltzTraP2, band interpolation and Boltzmann transport, 2 runs (20 atoms, 9 bands): 4 s (96 irreducible k-points) and 5 s (256 irreducible k-points) on 4 vCPUs (AMD EPYC).", "Together these used 88 vCPU-minutes."]}}